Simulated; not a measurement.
{"formula": "Sc4RuTe", "space_group": "P2_1/m", "property": "relaxed structure and formation energy", "method": {"name": "r²SCAN", "program": "dft", "known_error": "On alloys and other crystals with few anions or none in our tests, it missed measured formation enthalpies by 0.05 eV per atom and volumes by 1.5% on average. Its competing phases and elements may have used any of our builds. Put on one zero, their energies agreed within 0.13 meV per atom in nine of ten, but about one magnetic run in fifty ended in another state."}, "notes": ["A learned potential took the relaxation's first steps, and DFT finished it. No distortion of lower symmetry was looked for, except any that an order of spins or orbitals brings, so the crystal may be unstable against one.", "The values with spin–orbit coupling rest on a further run, with no atom moved. All the others leave it out.", "The hull is built from a list of measured and predicted phases of these elements, in the same method. Most of those were relaxed by a learned potential and then loosely by DFT, which in a few left the potential's cell as it was.", "In our tests the cohesive energies of 22 transition metals missed by 0.4 eV per atom on average, and a compound carries its elements' errors in proportion.", "The states at the Fermi level are averaged over about 0.1 eV.", "A label such as Sc1 counts that element's sites, in the structure's order.", "The formation energy is relative to hcp Sc (ferromagnetic in r²SCAN, unlike the real metal; the moments lower that metal by about 40 meV per Sc atom), hcp Ru and trigonal Te.", "Our list of phases has no other structure of this formula, so none was compared."], "values": {"formation_energy_eV_per_atom": -0.622, "energy_above_hull_meV_per_atom": 100, "cohesive_energy_eV_per_atom": 4.73, "band_gap_eV": 0.0, "states_at_fermi_level_per_eV_per_atom": 0.75, "unenhanced_sommerfeld_coefficient_mJ_per_K2_per_mol_of_atoms": 1.76, "density_g_per_cm3": 5.12, "volume_Å3_per_atom": 22.09, "magnetic_order": "none", "formation_energy_with_spin_orbit_eV_per_atom": -0.617, "band_gap_with_spin_orbit_eV": 0.0, "states_at_fermi_level_with_spin_orbit_per_eV_per_atom": 0.74, "dimensions_of_bonding": 3, "is_polar": false, "nearest_neighbours_Å": {"Sc–Ru": 2.56, "Sc–Te": 2.96}, "neighbours": {"Sc1": "4 Ru (1 at 2.89, 1 at 3.00 and 2 at 3.27 Å), 1 Te at 2.96 Å and 11 Sc at 3.15 to 3.59 Å", "Sc2": "1 Ru at 2.56 Å, 3 Te (1 at 2.96 and 2 at 3.16 Å) and 7 Sc at 3.23 to 3.59 Å", "Sc3": "2 Ru at 2.64 and 2.66 Å (80° apart), 7 Sc at 2.95 to 3.53 Å and 2 Te at 3.05 and 3.06 Å", "Ru": "9 Sc at 2.56 to 3.27 Å", "Te": "8 Sc at 2.96 to 3.16 Å"}, "shortest_distances_of_other_pairs_Å": {"Ru–Ru": 3.39}, "lowest_mixture_of_other_formulas": [{"formula": "Sc6RuTe2", "space_group": "P-62m", "share_of_atoms": 0.75, "formation_energy_eV_per_atom": -0.793, "structure_is_from": "the Materials Project"}, {"formula": "Sc2Ru", "space_group": "I4/mmm", "share_of_atoms": 0.25, "formation_energy_eV_per_atom": -0.506, "structure_is_from": "OQMD"}], "energy_above_that_mixture_meV_per_atom": 100}, "structure": {"cell": {"a": 5.688, "b": 5.935, "c": 8.306, "beta": 109.02}, "sites": [["Sc", "2e", 0.1527, 0.25, 0.0581], ["Sc", "2e", 0.722, 0.25, 0.685], ["Sc", "4f", 0.2621, 0.5018, 0.7567], ["Ru", "2e", 0.6167, 0.25, 0.9618], ["Te", "2e", 0.2206, 0.25, 0.4275]], "relaxed_in": "r²SCAN", "before_relaxation": {"source": "a calculated one from the Alexandria database", "space_group": "P2_1/m", "cell": {"a": 5.605, "b": 5.96, "c": 8.31, "beta": 107.77}, "sites": [["Sc", "2e", 0.1507, 0.25, 0.0586], ["Sc", "2e", 0.7282, 0.25, 0.679], ["Sc", "4f", 0.2679, 0.503, 0.7555], ["Ru", "2e", 0.6196, 0.25, 0.9617], ["Te", "2e", 0.2186, 0.25, 0.4281]]}}, "notes_on_the_results": {"notes": ["Through its 1 Te, Sc1 shares corners with 7 Sc (Sc–Te–Sc 72 to 151°). Through its 3 Te, Sc2 shares edges with 2 Sc, and corners with 17 Sc (Sc–Te–Sc 64 to 149°). Through its 2 Te, Sc3 shares an edge with 1 Sc, and corners with 12 Sc (Sc–Te–Sc 58 to 151°). That count leaves out Ru.", "No lower state came from starting with parallel or opposed spins."]}, "run_times": {"relaxation_and_ground_state": ["The learned potential PET-MAD, first guess at the structure, which DFT may not use (12 atoms): 11 s on 4 vCPUs (AMD EPYC).", "r²SCAN single point (12 atoms, 36 k-points, spin-polarised): 41 s on 4 vCPUs (AMD EPYC).", "r²SCAN single point, 12 runs (12 atoms): from 7 s (200 k-points, light settings) to 64 s (200 k-points, spin-polarised, light settings) on 16 vCPUs, summing to 4.8 min.", "r²SCAN relaxation (12 atoms, 150 k-points, 8 steps): 20 s on 16 vCPUs (AMD EPYC).", "r²SCAN single point with band energies (12 atoms, 200 k-points, bands at 226 k-points): 20 s on 16 vCPUs (AMD EPYC).", "r²SCAN single point with density of states (12 atoms, 80 k-points, 640-point k-mesh for the density of states): 9 s on 16 vCPUs (AMD EPYC).", "r²SCAN+SOC single point with density of states (12 atoms, 80 k-points, 640-point k-mesh for the density of states): 60 s on 16 vCPUs (AMD EPYC).", "Together these used 1.8 vCPU-hours."]}}